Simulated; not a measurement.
{"formula": "Zr2RuPdBi2", "space_group": "I-42d", "property": "piezoelectric response", "method": {"name": "r²SCAN, from the Berry phases and stresses of strained cells, the Born charges and the vibrations at Γ, at 0 K", "program": "dft", "known_error": "In our tests of r²SCAN on three crystals like wurtzite, d₃₃ was 2 to 20% from the measured one, and a soft crystal's coefficients, or those whose electrons' and atoms' parts largely cancel, can be much further off."}, "notes": ["The coefficients are the independent ones of one domain, in Voigt's notation, with x along a and y in the plane of a and b. e is for a held strain, and d for a free crystal. Both change sign in the inverted crystal.", "The values leave out spin–orbit coupling."], "caution": "Some of these results are doubtful; see the notes after them.", "values": {"largest_longitudinal_e_C_per_m2": 0.79, "largest_longitudinal_d_pC_per_N": 7.8, "largest_shear_d_pC_per_N": 16.8, "size_of_hydrostatic_d_pC_per_N": 0.0, "largest_longitudinal_g_mV_m_per_N": 30.7, "largest_thickness_coupling_k2_percent": 1.3, "largest_shear_thickness_coupling_k2_percent": 4.0, "largest_clamped_film_e31f_C_per_m2": 0.96, "largest_harvesting_figure_GPa": 3.6, "e_C_per_m2": {"e14": 0.62, "e36": 0.83}, "d_pC_per_N": {"d14": 11.8, "d36": 16.8}, "elastic_constants_GPa": {"C11": 195, "C12": 90.6, "C13": 90.9, "C33": 200, "C44": 52.4, "C66": 49.5}}, "structure": {"cell": {"a": 6.45, "c": 12.856}, "sites": [["Zr", "8d", 0.2405, 0.25, 0.125], ["Ru", "4a", 0, 0, 0], ["Pd", "4b", 0, 0, 0.5], ["Bi", "8d", 0.7521, 0.25, 0.125]], "relaxed_in": "r²SCAN", "starting_structure": "a calculated one from the Open Quantum Materials Database"}, "ground_state": {"method": "r²SCAN", "program": "dft", "energy_above_hull_meV_per_atom": 0, "magnetic_order": "none"}, "notes_on_the_results": {"notes": ["The longitudinal e is largest in size along (x, y, z) = (0.58, 0.58, 0.58), at +0.79 C/m². Of that, +0.14 comes from the electrons with the atoms held, and +0.65 from the atoms' shifts.", "A plate's most nearly longitudinal thickness vibration has a coupling k² of up to 1.3%, with the plate's normal along (x, y, z) = (0.58, 0.58, 0.57). Along it, the static permittivity with the cell held is 27.4, and the stiffness against stretching is 195 GPa. A shear thickness vibration's k² is up to 4.0%, with the normal along (x, y, z) = (0.72, 0.00, 0.69). Its motion is along (x, y, z) = (0.00, 1.00, 0.00), with an e of 0.72 C/m² in size and a stiffness at zero field of 50.9 GPa. The static permittivity along that normal is 27.7.", "In a film that its substrate holds in the plane, the transverse coefficient e₃₁,f, which is the charge on its faces for a stretch in the plane, is up to 0.96 C/m² in size, with the film's normal along (x, y, z) = (0.44, 0.44, 0.79). With that normal, e₃₁,f is −0.96 C/m² for a stretch along (x, y, z) = (0.71, −0.71, 0.00), against −0.24 for one across that. Of the −0.96, −0.16 comes from the electrons with the atoms held, and −0.80 from the atoms' shifts. The harvesting figure e₃₁,f²/ε is up to 3.6 GPa, with the normal along (x, y, z) = (0.44, 0.44, 0.78), where the film's relative permittivity is 28.5.", "In size, the largest longitudinal d is 7.8 pC/N, along (x, y, z) = (0.58, 0.58, 0.58). The largest voltage coefficient g of a plate with electrodes on its faces, which is d over the free crystal's permittivity, both along its normal, is 30.7 mV m/N, along (x, y, z) = (0.58, 0.58, 0.57). The largest shear coefficient of any cut is 16.8 pC/N in size, with the field along c, and the shear in the plane normal to the field. The crystal isn't polar, so an equal pressure on all sides gives no polarisation.", "A run warned that its k-mesh is coarse for the Berry phase, since the states at two neighbouring points overlap by only 0.79. So e and the figures that follow from it may be off, by an amount that we haven't tested.", "The remaining notes are on the crystal's structure and ground state.", "Spin–orbit coupling narrows the gap in r²SCAN little, if at all. In our tests on such compounds of Pb, Bi or Po, that gap was typically 20 to 30% narrower than HSE06's, which may itself be too wide."]}, "run_times": {"this_property": ["r²SCAN DFPT Γ-point phonons, permittivity and Born charges with their ground state (12 atoms, 5×5×5 k-mesh, further k-points of its own for the field's response): 83 s on 16 vCPUs (AMD EPYC).", "r²SCAN single point with Berry-phase polarisation, 5 runs (12 atoms, 5×5×5 k-mesh): 27 to 50 s each on 4 vCPUs (Intel Xeon), summing to 3.2 min.", "Together these used 35 vCPU-minutes."]}}